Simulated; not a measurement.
{"formula": "Y2Rh5Zn2Sb", "space_group": "P4/mbm", "property": "plasma frequency and Fermi velocity", "method": {"name": "r²SCAN", "program": "The DFT code and BoltzTraP2 26.3.1", "known_error": "In our tests on 28 metals, its plasma frequencies missed the measured ones by 13% in the median and were mostly too high, most of all in the magnets Fe and FeSn, at 1.7 and 2.6 times the measured."}, "notes": ["BoltzTraP2 interpolated the bands from 441 irreducible k-points. The sums over the Fermi surface are at 300 K, without spin–orbit coupling. The plasma frequency is Drude's, unscreened. All electrons are taken to have one mean free path λ, which isn't calculated. Correlations that make electrons heavier are left out."], "structure": {"cell": {"a": 9.635, "c": 3.618}, "sites": [["Y", "4g", 0.1737, 0.6737, 0], ["Rh", "2c", 0, 0.5, 0.5], ["Rh", "8j", 0.0681, 0.2056, 0.5], ["Zn", "4g", 0.3765, 0.8765, 0], ["Sb", "2a", 0, 0, 0]], "relaxed_in": "r²SCAN", "starting_structure": "a calculated one from the Alexandria database"}, "values": {"plasma_frequency_eV": 3.31, "rms_fermi_velocity_1e5_m_per_s": 3.97, "resistivity_times_mean_free_path_1e-16_ohm_m2": 19.6, "lowest_plasma_frequency_eV": 2.39, "highest_plasma_frequency_eV": 4.62, "resistivity_times_mean_free_path_along_best_axis_1e-16_ohm_m2": 11.2, "resistivity_times_mean_free_path_along_worst_axis_1e-16_ohm_m2": 31.3}, "ground_state": {"method": "r²SCAN", "program": "dft", "energy_above_hull_meV_per_atom": 20, "magnetic_order": "none"}, "notes_on_the_results": {"notes": ["The plasma frequency is 2.39 eV in the ab plane and 4.62 along c, with a root mean square of 3.31. On their own k-mesh, these sums have 0.44 states per eV and atom at the Fermi level.", "The resistivity times λ is 31.3 × 10⁻¹⁶ Ω m² in the ab plane and 11.2 along c, with a harmonic mean of 19.6."]}, "run_times": {"this_property": ["r²SCAN single point with band energies, 7 runs (20 atoms, 126 k-points): from 6 s (bands at 36 k-points) to 2.3 min (bands at 320 k-points) on 16 vCPUs, summing to 6.8 min.", "BoltzTraP2, band interpolation and Boltzmann transport, 4 runs (20 atoms): from 2 s (9 bands, 36 irreducible k-points) to 4 s (11 bands, 441 irreducible k-points) on 4 vCPUs (AMD EPYC), summing to 10 s.", "Together these used 1.8 vCPU-hours."]}}